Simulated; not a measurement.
{"formula": "CaAg2As2", "space_group": "I4/mmm", "property": "relaxed structure and formation energy", "method": {"name": "r²SCAN", "program": "dft", "known_error": "On compounds other than oxides and halides in our tests, it missed measured formation enthalpies by 0.06 eV per atom and volumes by 1.6% on average. Its competing phases and elements may have used any of our builds. Put on one zero, their energies agreed within 0.13 meV per atom in nine of ten, but about one magnetic run in fifty ended in another state."}, "notes": ["A learned potential took the relaxation's first steps, and DFT finished it. No distortion of lower symmetry was looked for, except any that an order of spins or orbitals brings, so the crystal may be unstable against one.", "The hull is built from a list of measured and predicted phases of these elements, in the same method. Most of those were relaxed by a learned potential and then loosely by DFT, which in a few left the potential's cell as it was.", "In our tests the cohesive energies of 22 transition metals missed by 0.4 eV per atom on average, and a compound carries its elements' errors in proportion.", "The states at the Fermi level are averaged over about 0.1 eV.", "The formation energy is relative to fcc Ca, fcc Ag and black As (not its usual form).", "Our list of phases has no other structure of this formula, so none was compared."], "values": {"formation_energy_eV_per_atom": -0.452, "energy_above_hull_meV_per_atom": 90, "cohesive_energy_eV_per_atom": 3.16, "band_gap_eV": 0.0, "states_at_fermi_level_per_eV_per_atom": 0.39, "unenhanced_sommerfeld_coefficient_mJ_per_K2_per_mol_of_atoms": 0.92, "density_g_per_cm3": 6.37, "volume_Å3_per_atom": 21.15, "magnetic_order": "none", "dimensions_of_bonding": 3, "is_polar": false, "nearest_neighbours_Å": {"As–As": 2.54, "Ag–As": 2.71, "Ca–As": 3.24}, "neighbours": {"Ca": "8 As at 3.24 Å", "Ag": "4 As at 2.71 Å and 4 Ag at 2.98 Å [AgAs₄ tetrahedron, angles 102 to 113°]", "As": "1 As at 2.54 Å, 4 Ag at 2.71 Å and 4 Ca at 3.24 Å"}, "shortest_distances_of_other_pairs_Å": {"Ca–Ag": 3.65}, "lowest_mixture_of_other_formulas": [{"formula": "CaAgAs", "space_group": "P-62m", "share_of_atoms": 0.6, "formation_energy_eV_per_atom": -0.902, "structure_is_from": "the Materials Project"}, {"formula": "Ag", "share_of_atoms": 0.2}, {"formula": "As", "share_of_atoms": 0.2}], "energy_above_that_mixture_meV_per_atom": 90}, "structure": {"cell": {"a": 4.213, "c": 11.916}, "sites": [["Ca", "2a", 0, 0, 0], ["Ag", "4d", 0, 0.5, 0.25], ["As", "4e", 0, 0, 0.3934]], "relaxed_in": "r²SCAN", "before_relaxation": {"source": "a calculated one from the Alexandria database", "space_group": "I4/mmm", "cell": {"a": 4.247, "c": 11.998}, "sites": [["Ca", "2a", 0, 0, 0], ["Ag", "4d", 0, 0.5, 0.25], ["As", "4e", 0, 0, 0.3931]]}}, "notes_on_the_results": {"notes": ["Through its 8 As, Ca shares faces with 4 Ca, edges with 4 Ca and 8 Ag, and corners with 16 Ag. Through its 4 As, Ag shares edges with 4 Ca and 4 Ag, and corners with 8 Ca and 4 Ag (Ag–As–Ag 102°).", "The relaxed crystal is itself among the listed phases, one built by analogy with a form of BaAg₂As₂.", "No lower state came from starting with parallel spins."]}, "run_times": {"relaxation_and_ground_state": ["The learned potential PET-MAD, first guess at the structure, which DFT may not use (5 atoms): 11 s on 4 vCPUs (AMD EPYC).", "r²SCAN single point, 5 runs (5 atoms): from 3 s (288 k-points, light settings) to 11 s (100 k-points, spin-polarised) on 4 vCPUs, summing to 35 s.", "r²SCAN relaxation, 2 runs (5 atoms): 12 s (400 k-points, 5 steps) and 22 s (864 k-points, 4 steps) on 4 vCPUs (Intel Xeon).", "r²SCAN single point with band energies (5 atoms, 400 k-points, bands at 184 k-points): 21 s on 4 vCPUs (Intel Xeon).", "Together these used 6.7 vCPU-minutes."]}}